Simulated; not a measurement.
{"formula": "Zn2TeSe", "space_group": "P-4m2", "property": "point defect", "of": {"defect": "Te on Se's site"}, "method": {"name": "HSE06 supercell at one k-point, with the atoms held where r²SCAN+rVV10 left them after a search in PBEsol, and corrected for its size", "program": "VASP 6.6.1, with our DFT code for the band gap and the permittivities, and pydefect 0.10.1 for the correction", "known_error": "This sort of defect wasn't checked systematically, but donors' levels deeper than 0.1 eV were 0.3 eV from measured ones on average, and anion vacancies' 0.5 eV."}, "notes": ["Charges from +2 to −2 were calculated, in a supercell of 48 atoms whose images lie 11.0 Å apart. There, at one mean-value k-point, away from Γ, VASP relaxed twelve defect structures with PBEsol, and then, with r²SCAN+rVV10, the best at each charge that the defect held. A relaxation stops, often at its first step in the second functional, once it is predicted to gain under 4 meV more in the first or 8 meV in the second, and that gain is counted. One that runs out of steps may have up to 50 meV left. The size correction (after Kumagai and Oba) uses a static permittivity of 9.9 to 10.1 by axis.", "An electron that might trap itself beside it wasn't sought. Only the nearest neighbours are listed, so longer bonds may be left out.", "The remaining notes are on the crystal's structure and ground state.", "The gap in r²SCAN+rVV10 is typically 20 to 30% too narrow, by our tests.", "With spin–orbit coupling a gap in r²SCAN+rVV10 is usually too narrow, so it needn't be nearer the real one than the gap without."], "caution": "The crystal's structure or ground state is in some doubt; see the notes after the results.", "values": {"host_band_gap_eV": 1.99, "stable_charges": [0], "transition_levels": []}, "structure": {"cell": {"a": 4.152, "c": 5.847}, "sites": [["Zn", "2g", 0, 0.5, 0.2686], ["Te", "1a", 0, 0, 0], ["Se", "1c", 0.5, 0.5, 0.5]], "relaxed_in": "r²SCAN+rVV10", "starting_structure": "an ordered model of a disordered alloy, made by putting other elements into a structure from the Materials Project or the Crystallography Open Database and relaxing it with the learned potential PET-OMat"}, "ground_state": {"method": "r²SCAN+rVV10", "program": "our DFT code", "energy_above_hull_meV_per_atom": 25, "magnetic_order": "none"}, "repeats": [{"of": "the study of a defect in HSE06", "report": ["Our DFT code repeated one HSE06 run for each charge that counts, on the structure that was picked from VASP's runs, with its own PAW files. Counting from the valence-band top, it has no level in the gap. VASP's values are in brackets. The gap, the step from the supercell's k-point to the true valence-band top and the permittivity weren't repeated. Our DFT code's orbitals weren't examined, so VASP's runs decide which states count.", "VASP finds no donor level, and the states that our DFT code repeated give none. VASP finds no acceptor level, and the states that our DFT code repeated give none."], "run_times": {"this_calculation": ["Our DFT code, HSE06 single point, 2 runs (48 atoms, 1 k-point): 57 to 69 s each on 16 vCPUs (AMD EPYC).", "Our DFT code, r²SCAN+rVV10 single point with band energies (4 atoms, 245 k-points, bands at 26 k-points): 8 s on 4 vCPUs (AMD EPYC).", "Together these used 34 vCPU-minutes."]}}], "notes_on_the_results": {"notes": ["VASP then ran HSE06 on one of the defect's structures and on the perfect cell, with the atoms held. Those are the states that were stable in r²SCAN or might become so, and the hybrid hasn't tested any other charge. The valence-band top is the perfect cell's highest level, moved by r²SCAN's step from its k-point to the true top, and the gap of 2.0 eV is HSE06's by our DFT code. These values leave out spin–orbit coupling, which narrows the ground state's gap by 0.23 eV.", "The defect is neutral at every Fermi level, with no level found in the gap. No positive state was found to be stable in the gap. No negative state was found to be stable in the gap.", "Counting from the valence-band top, the study from r²SCAN+rVV10's energies, in the same gap, has no level in the gap.", "At a charge of 0, it has 4 Zn at 2.62 Å, where Se had 4 Zn at 2.48 Å.", "The remaining notes are on the crystal's structure and ground state.", "Another structure of this formula, one from Alexandria in space group I-42d, lies 11 meV per atom below the crystal."]}, "run_times": {"this_property": ["Our DFT code, r²SCAN single point, 2 runs (4 atoms): 8 s (96 k-points) and 14 s (392 k-points) on 4 vCPUs (Intel Xeon).", "Our DFT code, r²SCAN single point with band energies, 3 runs (4 atoms): from 7 s (96 k-points, bands at 3 k-points) to 19 s (96 k-points, bands at 78 k-points) on 4 vCPUs (Intel Xeon), summing to 35 s.", "Our DFT code, HSE06 single point with band energies (4 atoms, 108 k-points, bands at 1 k-point): 13 s on 16 vCPUs (AMD EPYC).", "Our DFT code, r²SCAN DFPT Γ-point phonons, permittivity and Born charges with their ground state (4 atoms, 150 k-points, 968-point k-mesh for the density and further k-points of its own for the field's response): 1.9 min on 4 vCPUs (Intel Xeon).", "pydefect, finite-size charge corrections, 11 runs: 2 s each on 4 vCPUs (Intel Xeon), summing to 22 s.", "Its runs, timed or not, include those on the perfect crystal, and the semilocal search for the defect's structures."]}}